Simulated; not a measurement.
{"formula": "Ca3TaN3", "space_group": "Cmcm", "property": "band gap under pressure", "method": {"name": "r²SCAN, from cells of slightly less and more volume with the shape and atoms relaxed, at 0 K", "program": "dft", "known_error": "In our tests of r²SCAN on nine mostly stiff crystals without moments, the gap's dE/d ln V was on average 1.0 eV from the measured one and its dE/dP 7 meV per GPa, though a soft crystal's error per GPa can be many times that."}, "notes": ["The slopes leave out spin–orbit coupling, which can change them."], "caution": "Some of these results are doubtful; see the notes after them.", "structure": {"cell": {"a": 8.738, "b": 10.627, "c": 5.146}, "sites": [["Ca", "4c", 0, 0.107, 0.25], ["Ca", "8g", 0.2194, 0.3889, 0.25], ["Ta", "4c", 0, 0.6918, 0.25], ["N", "4c", 0, 0.874, 0.25], ["N", "8g", 0.2032, 0.6174, 0.25]], "relaxed_in": "r²SCAN", "starting_structure": "a calculated one, made by putting other elements into a structure from the Materials Project or the Crystallography Open Database and relaxing it with the learned potential PET-OMat"}, "values": {"gap_slope_with_pressure_meV_per_GPa": 0.2, "gap_slope_with_log_volume_eV": -0.02, "least_direct_gap_slope_with_log_volume_eV": -0.02, "hydrostatic_bulk_modulus_GPa": 86.3}, "ground_state": {"method": "r²SCAN", "program": "dft", "energy_above_hull_meV_per_atom": 17, "band_gap_eV": 0.97, "band_gap_with_spin_orbit_eV": 0.97, "magnetic_order": "none"}, "notes_on_the_results": {"notes": ["With 2% less and more volume (steps of 0.02 in ln V), and the shape and atoms relaxed, the pressure changes by +1.79 and −1.66 GPa, which is a bulk modulus of 86.3 GPa. Each 1% of volume changes a by 0.17%, b by 0.45% and c by 0.38%.", "The r²SCAN gap changes by −1 meV when squeezed and by −1 meV when stretched, so dE/d ln V is −0.02 eV and dE/dP is 0.2 meV per GPa. The two sides differ, so that slope is rough.", "The gap stays direct, so the least direct gap has nearly the same slope.", "A slope of under 1 eV in the volume is within the method's error, so even its sign is unsure.", "The remaining notes are on the crystal's structure and ground state.", "At its size, the gap in r²SCAN is typically 20 to 40% too narrow, by our tests, and can be under half the real one."]}, "run_times": {"this_property": ["r²SCAN relaxation in a fixed cell, 6 runs (14 atoms, 180 k-points): from 9 s (1 step) to 15 s (5 steps) on 16 vCPUs (AMD EPYC), summing to 71 s.", "r²SCAN single point with band energies, 3 runs (14 atoms, 48 k-points, bands at 48 k-points): 17 to 18 s each on 4 vCPUs (AMD EPYC), summing to 53 s.", "Together these used 22 vCPU-minutes."]}}